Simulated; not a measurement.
{"formula": "ZrTi5Ir6", "space_group": "Immm", "property": "Mössbauer parameters", "of": {"nucleus": "193Ir"}, "method": {"name": "r²SCAN", "program": "dft", "known_error": "These runs use the DFT code's usual PAW data, as the ground state did."}, "notes": ["The hyperfine field rests on the calculated magnetic order, leaves out its orbital and dipolar parts, which can be as large, and isn't given as a value. It has hardly been tested at this nucleus, and may be several times off.", "Spin–orbit coupling is left out, which can move the gradients at and beside Ir. In our tests it moved some heavy elements' by next to nothing, and Bi's in Bi₂Se₃ by over half.", "The gradients are those of the magnetic state, whose order, uneven filling of the orbitals or slight distortion can give a site a gradient or an asymmetry that the structure's symmetry forbids."], "caution": "Some of these results are doubtful; see the notes after them.", "values": {"sites": {"Ir1": {"isomer_shift_mm_per_s": 1.19, "quadrupole_splitting_mm_per_s": -1.86, "Vzz_1e21_V_per_m2": -12.0, "asymmetry": 0.15, "Vzz_axis": "along b", "contact_hyperfine_field_T": null}, "Ir2": {"isomer_shift_mm_per_s": 1.26, "quadrupole_splitting_mm_per_s": 0.88, "Vzz_1e21_V_per_m2": 5.61, "asymmetry": 0.28, "Vzz_axis": "at 21° to its shortest bond (to Ti)", "contact_hyperfine_field_T": null}}, "mean_isomer_shift_mm_per_s": 1.23}, "structure": {"cell": {"a": 4.227, "b": 7.01, "c": 12.382}, "sites": [["Zr", "2a", 0, 0, 0], ["Ti", "2d", 0.5, 0, 0.5], ["Ti", "4i", 0, 0, 0.3177], ["Ti", "4j", 0.5, 0, 0.1534], ["Ir", "4h", 0, 0.2153, 0.5], ["Ir", "8l", 0, 0.2726, 0.169]], "relaxed_in": "r²SCAN", "starting_structure": "a calculated one from the Alexandria database"}, "ground_state": {"method": "r²SCAN", "program": "dft", "energy_above_hull_meV_per_atom": 24, "magnetic_order": "antiferromagnetic"}, "notes_on_the_results": {"notes": ["The parameters are for atoms at rest. Velocities are for the γ ray of 73 keV. The splitting has the sign of eQVzz, for the ground level's tabulated quadrupole moment Q of +751 mb (Stone, IAEA, INDC(NDS)-0833, 2021). A site's number counts its element's sites in the structure's order.", "At Ir1, a coarser mesh of k-points changes the quadrupole splitting by 0.13 mm/s.", "At Ir1 the calculation gives a contact hyperfine field of size 9.1 T.", "At Ir2, a coarser mesh of k-points changes the quadrupole splitting by 0.10 mm/s.", "At Ir2 the calculation gives a contact hyperfine field of size 5.4 T.", "By Löwdin's projections in the DFT code, Ir1's d orbitals hold 7.98 electrons, and dxy + dx²−y² − (dxz + dyz)/2 − dz² is −0.07, with z along the axis of Vzz; Ir2's d orbitals hold 8.00 electrons, and dxy + dx²−y² − (dxz + dyz)/2 − dz² is −0.01, with z along the axis of Vzz. These counts move charge from anions to cations, so they compare only between sites with like neighbours, and to about 0.03 electron. A positive imbalance makes Vzz more positive, but uneven p orbitals, which aren't counted, often outweigh it.", "The isomer shift is against Ir metal, from the density at the nucleus by a straight line that is fitted to the measured shifts of 7 sites. So few sites make the known error itself unsure, and five of them are complex ions, which we calculated in salts of our own choice.", "The remaining notes are on the crystal's structure and ground state.", "Only some starts reach its moments, and DFT often gives such a metal moments that the real one lacks, so this one's may not be real."]}, "run_times": {"this_property": ["r²SCAN single point with electric field gradients (24 atoms, 504 k-points, spin-polarised): 2.1 min on 16 vCPUs (Intel Xeon).", "r²SCAN single point with electric field gradients on a coarser k-mesh as a check (24 atoms, 240 k-points, spin-polarised): 44 s on 16 vCPUs (Intel Xeon).", "r²SCAN single point (24 atoms, 240 k-points, spin-polarised): 1.7 min on 16 vCPUs (AMD EPYC).", "Together these used 72 vCPU-minutes."]}}